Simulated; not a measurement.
{"material": "Dy on AlSb(110)", "family": "semiconductors under one contact", "design": {"semiconductor": "AlSb", "face": "(110)", "contact": "Dy"}, "name": "Dy on AlSb(110)", "semiconductor": "AlSb", "semiconductor_face": "(110)", "contact": "Dy", "contact_structure": "hcp", "contact_space_group": "P6_3/mmc", "spin": "none, so any magnetic order is left out", "terminating_element": null, "segregated_element": null, "method": "Periodic cells of alternating semiconductor and contact, each with two interfaces and its own orientation of the contact, which takes the strain. The learned potential PET-MAD chose each cell's endings and arrangement. Our DFT code then relaxed all but the semiconductor's middle in r²SCAN (PAW, 480 eV). A barrier joins r²SCAN's Fermi level to the bulk's HSE06 band edges through the electrostatic potential in that middle, with spin–orbit coupling in the valence edge. It and the interface energy are means of the cell's two interfaces. The interface energy is against the bulk semiconductor and the strained contact, whose strain energy is the learned potential's, at the chemical potentials given, which are in the middle of any range that is left free, and against the pure element for any added atoms. That with no reservoir has each cell at the potentials that favour it least, of those that the two crystals allow. A relaxation has settled once its forces are under 0.12 eV/Å and the next step promises under 0.03 eV, or once they are under 0.35 eV/Å and two steps have gained under 0.03 eV.", "check_against_measurements": {"summary": "The calculated electron barriers were compared with 84 published values, for cleanly laid metals and a few silicides on 16 semiconductors, and their difference between two semiconductors under one contact was 0.42 eV off (root mean square), or 0.38 eV without two partly finished cases. Diamond, SiC, GaN and ZnO were then set aside, as their barriers had been 0.6 to 1.2 eV off in separate checks of changing the contact, and on the other eleven it was 0.30 eV off, against 0.58 eV for predicting none, with barriers that were 0.16 eV too low on average, and nearly 0.4 eV on ZnS, ZnTe and CdTe. The difference between two contacts on one III–V crystal was worse than predicting none, and so was that between two nitrides or other such compounds on Si or Ge. On Ge, counting a later comparison, six of the seven contacts that were calculated under 0.35 eV measure 0.49 to 0.60. The ordered alloys, InAs, GaSb, AlSb, AlP, BP, BAs, BeTe, CdSe, the polar faces of CdS, compound contacts on any of these but Si and Ge, hole barriers, interface energies and the effect of changing the face are unchecked.", "properties": {"electron barrier": {"bar": "missed, with an error in a change of 0.42 eV, against a bar of 0.40 and 1.50 for predicting no change, once two partly finished cases are counted", "least_change_taken_as_resolved": "0.45 eV"}}, "failed": {"a barrier's change between two contacts on one III–V crystal": "an error in a change of 0.22 eV, against a bar of 0.40 and 0.17 for predicting no change", "a barrier's change between two nitrides or other such compounds on Si or Ge": "an error in a change of 0.36 eV, against a bar of 0.40 and 0.26 for predicting no change"}}, "known_limit": "Where our DFT code holds a lanthanide's 4f shell in the core, it uses pslibrary's PAW files with an added f projector. That projector was set by agreement with VASP, so a repeat in VASP isn't wholly independent.", "notes": ["the 4f electrons of Dy are held in the core, as for a trivalent atom", "every interface is clean and at 0 K; the search lets the outer 3 to 4 Å of each crystal mix, which for a reactive metal can take up most or all of the contact, as that may be only 11 Å thick", "the search is short and can miss the lowest arrangement, and the barriers have no image lowering or band bending", "the k-mesh is shifted to leave out the zone's centre, so states at a band's very edge aren't sampled; a negative barrier means that the Fermi level lies in the band, and its size is rough", "VASP supplied the band edges' small steps from the k-mesh to the true extrema, and the spin–orbit shift", "the learned potential was given Y in place of Dy"], "caution": "Some of these results are doubtful; see the notes after them.", "electron_barrier_eV": 0.66, "hole_barrier_eV": 0.92, "hse06_band_gap_eV": 1.57, "interface_energy_J_per_m2": -1.57, "interface_energy_with_no_reservoir_J_per_m2": -1.54, "values_are": "means over the cells", "cells_without_a_result": 0, "barrier_standard_error_eV": 0.1, "barrier_standard_error_is": "from these cells' scatter", "chemical_potentials_against_the_elements_eV": {"Al": -0.27, "Sb": -0.27, "Dy": 0.0}, "cells": [{"contact_face": "(0001)", "contact_strains_percent": [-1.7, -3.7], "area_angstrom2": 108.0, "formula": "Al54Dy51Sb57", "electron_barrier_eV": 0.61, "hole_barrier_eV": 0.96, "interface_energy_J_per_m2": -1.65, "rough_electron_barriers_at_the_semiconductors_upper_and_lower_faces_from_the_field_in_its_middle_eV": [0.53, 0.69], "k_mesh": [4, 2, 1], "largest_force_eV_per_angstrom": 0.078, "relaxation_settled": true, "thickest_mixed_layer_angstrom": 4.9, "contact_atoms": 51, "contact_atoms_over_3.6_angstrom_from_the_semiconductors": 11, "structure_from_the_learned_potential": {"lattice_angstrom": [[0.0, 6.18, 0.0], [-17.48, 0.0, 0.0], [-7.499, 2.51, 44.007]], "species": ["Dy", "Dy", "Dy", "Dy", "Dy", "Dy", "Dy", "Dy", "Dy", "Dy", "Al", "Al", "Sb", "Al", "Sb", "Sb", "Dy", "Dy", "Dy", "Dy", "Dy", "Dy", "Al", "Al", "Dy", "Dy", "Dy", "Sb", "Sb", "Al", "Sb", "Sb", "Sb", "Dy", "Al", "Sb", "Sb", "Al", "Al", "Sb", "Al", "Sb", "Sb", "Sb", "Al", "Al", "Sb", "Sb", "Al", "Al", "Al", "Al", "Al", "Al", "Sb", "Sb", "Sb", "Sb", "Al", "Al", "Al", "Al", "Sb", "Sb", "Sb", "Sb", "Al", "Al", "Al", "Al", "Sb", "Sb", "Sb", "Sb", "Al", "Al", "Al", "Al", "Sb", "Sb", "Sb", "Sb", "Al", "Al", "Al", "Al", "Sb", "Sb", "Sb", "Sb", "Al", "Al", "Al", "Al", "Sb", "Sb", "Sb", "Sb", "Sb", "Al", "Al", "Sb", "Sb", "Al", "Al", "Sb", "Al", "Al", "Sb", "Al", "Sb", "Sb", "Sb", "Al", "Al", "Al", "Sb", "Sb", "Sb", "Al", "Sb", "Dy", "Dy", "Al", "Sb", "Sb", "Dy", "Dy", "Dy", "Al", "Al", "Dy", "Dy", "Dy", "Dy", "Dy", "Al", "Sb", "Al", "Sb", "Sb", "Dy", "Dy", "Dy", "Dy", "Dy", "Dy", "Dy", "Dy", "Dy", "Dy", "Dy", "Dy", "Dy", "Dy", "Dy", "Dy", "Dy", "Dy", "Dy", "Dy", "Dy"], "cartesian_positions_angstrom": [[-0.593, 0.762, -18.141], [-2.622, 3.969, -18.545], [-4.03, 0.893, -18.515], [-9.636, 3.964, -18.585], [-11.203, 0.947, -18.784], [-7.586, 0.824, -18.555], [-6.182, 3.86, -18.592], [0.853, 3.795, -17.746], [-14.476, 0.868, -17.308], [-13.034, 4.099, -18.364], [-2.29, 2.292, -16.188], [-11.547, 5.667, -16.144], [-16.718, 5.879, -15.425], [-8.371, 2.451, -16.112], [-5.284, 5.466, -16.057], [-14.263, 3.307, -15.452], [-5.416, 2.365, -15.466], [-2.256, 5.401, -15.219], [-11.289, 2.528, -15.337], [-8.425, 5.454, -15.488], [-17.155, 2.596, -14.415], [-13.983, 6.13, -13.816], [-2.884, 1.775, -13.745], [-10.984, 5.09, -13.534], [-5.039, 5.433, -12.889], [-8.462, 2.643, -12.915], [-13.751, 3.2, -12.406], [-1.785, 3.9, -12.444], [-11.339, 1.42, -12.374], [-16.47, 4.812, -12.104], [-5.401, 2.281, -12.348], [-8.162, 5.771, -12.427], [-16.136, 1.42, -11.776], [-1.691, 0.612, -11.133], [-11.14, 2.9, -10.039], [-13.201, 4.718, -9.957], [-8.808, 4.374, -9.972], [-6.365, 3.116, -9.915], [-15.384, 3.046, -9.683], [-4.41, 4.994, -9.808], [-2.264, 3.444, -9.717], [-17.442, 4.718, -9.461], [-2.205, 1.577, -7.73], [-10.917, 1.508, -7.738], [-8.75, 6.099, -7.739], [-13.066, 6.111, -7.661], [-6.597, 1.571, -7.717], [-15.194, 1.524, -7.559], [-4.412, 0.099, -7.529], [-17.433, 0.176, -7.438], [-10.925, 3.09, -5.463], [-6.555, 3.09, -5.463], [-2.185, 3.09, -5.463], [-15.295, 3.09, -5.463], [-13.11, 4.635, -5.463], [-8.74, 4.635, -5.463], [-4.37, 4.635, -5.463], [0.0, 4.635, -5.463], [-8.74, 0.0, -3.278], [-4.37, 0.0, -3.278], [0.0, 0.0, -3.278], [-13.11, 0.0, -3.278], [-10.925, 1.545, -3.278], [-6.555, 1.545, -3.278], [-2.185, 1.545, -3.278], [-15.295, 1.545, -3.278], [-6.555, 3.09, -1.092], [-2.185, 3.09, -1.092], [-15.295, 3.09, -1.092], [-10.925, 3.09, -1.092], [-8.74, 4.635, -1.092], [-4.37, 4.635, -1.092], [0.0, 4.635, -1.092], [-13.11, 4.635, -1.092], [-4.37, 0.0, 1.092], [0.0, 0.0, 1.092], [-13.11, 0.0, 1.092], [-8.74, 0.0, 1.092], [-6.555, 1.545, 1.092], [-2.185, 1.545, 1.092], [-15.295, 1.545, 1.092], [-10.925, 1.545, 1.092], [-2.185, 3.09, 3.278], [-15.295, 3.09, 3.278], [-10.925, 3.09, 3.278], [-6.555, 3.09, 3.278], [-4.37, 4.635, 3.278], [0.0, 4.635, 3.278], [-13.11, 4.635, 3.278], [-8.74, 4.635, 3.278], [0.0, 0.0, 5.463], [-13.11, 0.0, 5.463], [-8.74, 0.0, 5.463], [-4.37, 0.0, 5.463], [-2.185, 1.545, 5.463], [-15.295, 1.545, 5.463], [-10.925, 1.545, 5.463], [-6.555, 1.545, 5.463], [-8.758, 4.57, 7.617], [-15.261, 3.137, 7.588], [-2.188, 3.108, 7.593], [-4.384, 4.606, 7.631], [-0.003, 4.627, 7.636], [-10.974, 3.053, 7.661], [-6.559, 3.05, 7.673], [-13.094, 4.676, 7.726], [-8.66, 6.11, 9.753], [-17.43, 0.063, 9.743], [-15.283, 1.618, 9.759], [-4.417, 6.105, 9.801], [-2.215, 1.549, 9.77], [-10.955, 1.448, 9.856], [-6.523, 1.598, 9.959], [-13.242, 6.112, 10.014], [-11.153, 3.302, 11.756], [-1.975, 3.397, 11.686], [-8.764, 4.717, 12.04], [-17.258, 4.83, 11.998], [-4.263, 4.768, 12.174], [-15.538, 2.738, 12.164], [-13.483, 4.638, 12.372], [-8.335, 1.647, 12.544], [-4.618, 1.675, 12.571], [-16.456, 0.769, 13.714], [-1.79, 1.835, 13.917], [-10.819, 1.933, 14.171], [-11.029, 5.038, 14.231], [-6.464, 4.876, 14.386], [-1.916, 4.961, 14.538], [-6.592, 1.814, 14.973], [-8.839, 0.325, 15.804], [-14.82, 4.947, 15.685], [-3.758, 1.912, 16.319], [-9.034, 3.442, 16.697], [-0.154, 1.672, 16.445], [-11.857, 1.635, 16.86], [-4.122, 4.977, 16.686], [-14.757, 1.557, 16.936], [-6.195, 3.426, 17.18], [-12.007, 4.74, 17.254], [-0.037, 4.718, 17.103], [-6.569, 0.311, 17.69], [-2.449, 6.238, 18.903], [-9.588, 0.228, 19.368], [-14.863, 3.366, 19.403], [-4.407, 3.512, 19.646], [-16.574, 0.221, 19.515], [-13.136, 0.23, 19.697], [-7.63, 3.349, 20.049], [-1.051, 3.069, 19.567], [-11.163, 3.238, 19.906], [-5.599, 6.621, 20.703], [-15.084, 5.32, 22.446], [-13.237, 2.295, 22.563], [-1.159, 5.27, 22.202], [-16.74, 2.244, 22.441], [-4.465, 4.884, 23.3], [-2.791, 1.918, 22.363], [-7.958, 5.331, 22.928], [-6.011, 2.037, 23.523], [-11.462, 5.414, 22.515], [-9.57, 2.225, 22.733]]}, "structure_relaxed_in_r2scan": {"lattice_angstrom": [[0.0, 6.18, 0.0], [-17.48, 0.0, 0.0], [-7.183, 2.349, 43.708]], "species": ["Dy", "Dy", "Dy", "Dy", "Dy", "Dy", "Dy", "Dy", "Dy", "Dy", "Al", "Al", "Sb", "Al", "Sb", "Sb", "Dy", "Dy", "Dy", "Dy", "Dy", "Dy", "Al", "Al", "Dy", "Dy", "Dy", "Sb", "Sb", "Al", "Sb", "Sb", "Sb", "Dy", "Al", "Sb", "Sb", "Al", "Al", "Sb", "Al", "Sb", "Sb", "Sb", "Al", "Al", "Sb", "Sb", "Al", "Al", "Al", "Al", "Al", "Al", "Sb", "Sb", "Sb", "Sb", "Al", "Al", "Al", "Al", "Sb", "Sb", "Sb", "Sb", "Al", "Al", "Al", "Al", "Sb", "Sb", "Sb", "Sb", "Al", "Al", "Al", "Al", "Sb", "Sb", "Sb", "Sb", "Al", "Al", "Al", "Al", "Sb", "Sb", "Sb", "Sb", "Al", "Al", "Al", "Al", "Sb", "Sb", "Sb", "Sb", "Sb", "Al", "Al", "Sb", "Sb", "Al", "Al", "Sb", "Al", "Al", "Sb", "Al", "Sb", "Sb", "Sb", "Al", "Al", "Al", "Sb", "Sb", "Sb", "Al", "Sb", "Dy", "Dy", "Al", "Sb", "Sb", "Dy", "Dy", "Dy", "Al", "Al", "Dy", "Dy", "Dy", "Dy", "Dy", "Al", "Sb", "Al", "Sb", "Sb", "Dy", "Dy", "Dy", "Dy", "Dy", "Dy", "Dy", "Dy", "Dy", "Dy", "Dy", "Dy", "Dy", "Dy", "Dy", "Dy", "Dy", "Dy", "Dy", "Dy", "Dy"], "cartesian_positions_angstrom": [[-0.758, 0.947, -18.216], [-2.687, 4.09, -18.484], [-4.172, 1.047, -18.465], [-9.652, 4.155, -18.387], [-11.053, 1.078, -18.648], [-7.605, 0.906, -18.239], [-6.223, 3.952, -18.477], [0.92, 3.978, -17.942], [-14.495, 0.906, -17.724], [-12.955, 4.042, -18.287], [-2.438, 2.39, -16.145], [-11.592, 5.721, -16.131], [-16.764, 5.957, -15.621], [-8.398, 2.679, -15.97], [-5.425, 5.597, -15.92], [-14.346, 3.088, -15.522], [-5.491, 2.468, -15.394], [-2.293, 5.572, -15.306], [-11.339, 2.606, -15.369], [-8.601, 5.678, -15.216], [-17.229, 2.666, -14.558], [-14.064, 6.126, -14.191], [-2.939, 1.814, -13.669], [-11.173, 5.009, -13.517], [-4.861, 5.425, -12.8], [-8.621, 2.929, -12.822], [-13.656, 3.256, -12.472], [-1.746, 4.034, -12.664], [-11.343, 1.34, -12.504], [-16.408, 4.793, -12.155], [-5.448, 2.304, -12.361], [-7.817, 6.07, -12.185], [-16.044, 1.426, -11.957], [-1.538, 0.592, -11.253], [-11.129, 2.85, -10.111], [-13.193, 4.641, -9.926], [-8.776, 4.415, -9.973], [-6.315, 3.163, -9.907], [-15.386, 2.981, -9.756], [-4.282, 4.919, -9.774], [-2.248, 3.2, -9.88], [-17.465, 4.613, -9.517], [-2.18, 1.584, -7.621], [-10.91, 1.504, -7.754], [-8.728, 6.108, -7.748], [-13.075, 6.098, -7.677], [-6.564, 1.563, -7.722], [-15.219, 1.502, -7.581], [-4.359, 0.083, -7.546], [-17.45, 0.113, -7.506], [-10.925, 3.09, -5.463], [-6.555, 3.09, -5.463], [-2.185, 3.09, -5.463], [-15.295, 3.09, -5.463], [-13.11, 4.635, -5.463], [-8.74, 4.635, -5.463], [-4.37, 4.635, -5.463], [0.0, 4.635, -5.463], [-8.74, 0.0, -3.278], [-4.37, 0.0, -3.278], [0.0, 0.0, -3.278], [-13.11, 0.0, -3.278], [-10.925, 1.545, -3.278], [-6.555, 1.545, -3.278], [-2.185, 1.545, -3.278], [-15.295, 1.545, -3.278], [-6.555, 3.09, -1.092], [-2.185, 3.09, -1.092], [-15.295, 3.09, -1.092], [-10.925, 3.09, -1.092], [-8.74, 4.635, -1.092], [-4.37, 4.635, -1.092], [0.0, 4.635, -1.092], [-13.11, 4.635, -1.092], [-4.37, 0.0, 1.092], [0.0, 0.0, 1.092], [-13.11, 0.0, 1.092], [-8.74, 0.0, 1.092], [-6.555, 1.545, 1.092], [-2.185, 1.545, 1.092], [-15.295, 1.545, 1.092], [-10.925, 1.545, 1.092], [-2.185, 3.09, 3.278], [-15.295, 3.09, 3.278], [-10.925, 3.09, 3.278], [-6.555, 3.09, 3.278], [-4.37, 4.635, 3.278], [0.0, 4.635, 3.278], [-13.11, 4.635, 3.278], [-8.74, 4.635, 3.278], [0.0, 0.0, 5.463], [-13.11, 0.0, 5.463], [-8.74, 0.0, 5.463], [-4.37, 0.0, 5.463], [-2.185, 1.545, 5.463], [-15.295, 1.545, 5.463], [-10.925, 1.545, 5.463], [-6.555, 1.545, 5.463], [-8.753, 4.565, 7.603], [-15.284, 3.123, 7.624], [-2.192, 3.098, 7.624], [-4.381, 4.613, 7.635], [-0.013, 4.645, 7.65], [-10.975, 3.062, 7.663], [-6.547, 3.035, 7.7], [-13.112, 4.674, 7.711], [-8.693, 6.094, 9.752], [-17.476, 0.059, 9.801], [-15.315, 1.605, 9.797], [-4.385, 6.088, 9.842], [-2.228, 1.591, 9.829], [-10.952, 1.46, 9.84], [-6.533, 1.545, 9.945], [-13.24, 6.111, 10.014], [-11.074, 3.308, 11.736], [-2.033, 3.4, 11.812], [-8.709, 4.722, 12.032], [-17.32, 4.886, 12.092], [-4.314, 4.77, 12.212], [-15.572, 2.808, 12.191], [-13.442, 4.605, 12.308], [-8.332, 1.658, 12.538], [-4.649, 1.676, 12.589], [-16.551, 0.858, 13.773], [-1.845, 1.854, 14.022], [-10.896, 1.927, 14.137], [-11.028, 5.065, 14.206], [-6.507, 4.946, 14.378], [-1.903, 4.987, 14.68], [-6.617, 1.88, 14.966], [-8.93, 0.441, 15.758], [-14.866, 5.04, 15.661], [-3.791, 1.84, 16.437], [-9.023, 3.54, 16.622], [-0.234, 1.643, 16.588], [-11.915, 1.791, 16.846], [-4.135, 4.955, 16.812], [-14.806, 1.592, 16.94], [-6.205, 3.416, 17.133], [-12.01, 4.867, 17.164], [0.04, 4.676, 17.178], [-6.704, 0.284, 17.607], [-2.299, 6.162, 18.924], [-9.694, 0.284, 19.253], [-14.843, 3.408, 19.378], [-4.41, 3.426, 19.646], [-16.515, 0.263, 19.522], [-13.119, 0.307, 19.671], [-7.686, 3.351, 19.889], [-1.004, 3.031, 19.688], [-11.196, 3.313, 19.824], [-5.462, 6.581, 20.38], [-15.007, 5.192, 22.42], [-13.175, 2.262, 22.483], [-1.029, 5.34, 22.23], [-16.572, 2.156, 22.37], [-4.357, 5.042, 22.935], [-2.74, 1.987, 22.486], [-7.89, 5.358, 22.59], [-6.044, 2.238, 22.953], [-11.403, 5.38, 22.38], [-9.553, 2.185, 22.514]]}}, {"contact_face": "(10-11)", "contact_strains_percent": [-3.7, -3.7], "area_angstrom2": 108.0, "formula": "Al51Dy48Sb53", "electron_barrier_eV": 0.84, "hole_barrier_eV": 0.73, "interface_energy_J_per_m2": -1.56, "depth_of_the_deepest_atom_whose_bonding_differs_from_the_bulks_angstrom": 4.3, "k_mesh": [4, 4, 1], "largest_force_eV_per_angstrom": 0.056, "relaxation_settled": true, "thickest_mixed_layer_angstrom": 6.4, "contact_atoms": 48, "contact_atoms_over_3.6_angstrom_from_the_semiconductors": 7, "structure_from_the_learned_potential": {"lattice_angstrom": [[8.74, 6.18, 0.0], [-8.74, 6.18, 0.0], [-1.657, -0.686, 40.845]], "species": ["Dy", "Dy", "Al", "Dy", "Dy", "Dy", "Dy", "Dy", "Dy", "Dy", "Sb", "Sb", "Al", "Sb", "Dy", "Dy", "Al", "Al", "Dy", "Dy", "Sb", "Dy", "Dy", "Al", "Sb", "Al", "Sb", "Al", "Dy", "Sb", "Dy", "Sb", "Al", "Al", "Sb", "Sb", "Al", "Sb", "Sb", "Al", "Al", "Al", "Al", "Al", "Al", "Sb", "Sb", "Sb", "Sb", "Al", "Al", "Al", "Al", "Sb", "Sb", "Sb", "Sb", "Al", "Al", "Al", "Al", "Sb", "Sb", "Sb", "Sb", "Al", "Al", "Al", "Al", "Sb", "Sb", "Sb", "Sb", "Al", "Al", "Al", "Al", "Sb", "Sb", "Sb", "Sb", "Al", "Al", "Al", "Al", "Sb", "Sb", "Sb", "Sb", "Sb", "Al", "Sb", "Sb", "Al", "Al", "Al", "Sb", "Al", "Al", "Sb", "Sb", "Al", "Sb", "Al", "Sb", "Sb", "Al", "Sb", "Al", "Al", "Dy", "Dy", "Sb", "Dy", "Dy", "Sb", "Sb", "Dy", "Dy", "Al", "Al", "Sb", "Dy", "Dy", "Al", "Dy", "Dy", "Dy", "Sb", "Sb", "Sb", "Al", "Dy", "Dy", "Dy", "Dy", "Dy", "Dy", "Dy", "Dy", "Dy", "Dy", "Dy", "Dy", "Dy", "Dy", "Dy", "Dy", "Dy", "Dy", "Dy", "Dy"], "cartesian_positions_angstrom": [[-2.885, 9.96, -16.244], [-1.091, 3.632, -16.076], [-4.475, 7.274, -16.302], [0.612, 9.836, -16.022], [2.566, 3.613, -15.864], [-4.606, 4.291, -15.641], [2.632, 6.986, -15.517], [-7.758, 6.903, -15.336], [6.023, 7.104, -15.182], [-1.393, 7.105, -15.328], [0.514, 4.979, -14.024], [4.562, 4.867, -13.673], [4.09, 8.632, -13.284], [1.168, 8.481, -13.266], [-4.462, 7.904, -13.34], [-1.284, 10.434, -13.021], [-0.849, 1.387, -12.935], [1.45, 2.532, -12.782], [-2.201, 4.286, -12.426], [-6.579, 5.193, -12.278], [-1.807, 7.473, -12.043], [2.364, 5.753, -11.826], [5.685, 6.96, -10.975], [-4.124, 6.158, -10.715], [3.416, 8.906, -10.609], [2.954, 2.183, -10.487], [-0.288, 11.467, -10.266], [-3.104, 8.662, -10.013], [0.349, 8.414, -10.058], [-0.007, 5.218, -9.987], [-0.049, 2.248, -9.945], [4.195, 4.635, -9.652], [-3.045, 3.948, -9.507], [-4.143, 5.947, -7.855], [-6.45, 7.627, -7.802], [-2.206, 1.634, -7.731], [0.014, 12.292, -7.678], [-2.127, 7.786, -7.658], [2.164, 7.806, -7.622], [0.04, 6.206, -7.553], [4.311, 6.228, -7.555], [-2.185, 9.27, -5.463], [2.185, 3.09, -5.463], [2.185, 9.27, -5.463], [-2.185, 3.09, -5.463], [-4.37, 4.635, -5.463], [0.0, 10.816, -5.463], [0.0, 4.635, -5.463], [4.37, 4.635, -5.463], [0.0, 0.0, -3.278], [4.37, 6.18, -3.278], [-4.37, 6.18, -3.278], [0.0, 6.18, -3.278], [-2.185, 7.725, -3.278], [-6.555, 7.725, -3.278], [2.185, 7.725, -3.278], [6.555, 7.725, -3.278], [2.185, 3.09, -1.092], [-2.185, 3.09, -1.092], [-2.185, 9.27, -1.092], [2.185, 9.27, -1.092], [0.0, 10.816, -1.092], [4.37, 4.635, -1.092], [-4.37, 4.635, -1.092], [0.0, 4.635, -1.092], [4.37, 6.18, 1.092], [0.0, 6.18, 1.092], [0.0, 0.0, 1.092], [-4.37, 6.18, 1.092], [-6.555, 7.725, 1.092], [6.555, 7.725, 1.092], [-2.185, 7.725, 1.092], [2.185, 7.725, 1.092], [-2.185, 3.09, 3.278], [2.185, 9.27, 3.278], [2.185, 3.09, 3.278], [-2.185, 9.27, 3.278], [4.37, 4.635, 3.278], [0.0, 4.635, 3.278], [0.0, 10.816, 3.278], [-4.37, 4.635, 3.278], [0.0, 6.18, 5.463], [-4.37, 6.18, 5.463], [4.37, 6.18, 5.463], [0.0, 0.0, 5.463], [6.555, 7.725, 5.463], [2.185, 7.725, 5.463], [-6.555, 7.725, 5.463], [-2.185, 7.725, 5.463], [-4.372, 4.561, 7.532], [-2.119, 9.343, 7.564], [4.33, 4.565, 7.599], [0.047, 10.848, 7.621], [2.154, 9.253, 7.65], [-2.155, 3.052, 7.691], [2.126, 3.004, 7.748], [0.004, 4.649, 7.778], [-4.378, 6.366, 9.466], [4.178, 6.267, 9.596], [-2.123, 7.76, 9.673], [6.644, 7.564, 9.837], [0.062, 12.114, 9.959], [2.053, 7.934, 10.0], [0.043, 6.156, 10.052], [2.139, 1.591, 10.138], [-3.696, 4.547, 11.209], [-2.565, 9.284, 11.758], [3.958, 4.727, 11.77], [-1.634, 2.95, 11.985], [-0.317, 10.601, 12.14], [-6.312, 5.448, 12.18], [4.184, 7.959, 12.186], [0.117, 4.989, 12.635], [2.21, 2.793, 13.528], [0.617, 8.052, 13.696], [-0.052, 0.584, 13.772], [-3.579, 7.904, 13.831], [-2.8, 4.92, 14.106], [6.045, 4.983, 14.106], [2.944, 5.86, 14.132], [-2.471, 1.879, 14.199], [3.112, 9.807, 14.488], [0.732, 5.199, 16.09], [0.974, 11.113, 16.112], [3.738, 4.422, 16.229], [4.098, 7.609, 16.365], [-2.155, 8.188, 16.478], [-1.048, 1.912, 16.704], [2.088, 2.114, 16.876], [-2.25, 4.888, 17.078], [6.678, 5.125, 17.089], [0.848, 8.098, 17.039], [-4.541, 6.407, 18.758], [2.408, 6.404, 19.111], [-0.903, 6.478, 19.34], [-7.995, 6.501, 19.268], [-0.884, 9.767, 19.546], [4.268, 3.545, 19.141], [2.478, 9.645, 19.447], [-2.824, 3.521, 19.787], [0.658, 3.531, 19.504], [5.832, 6.543, 19.571], [0.764, 7.912, 22.095], [-2.742, 7.922, 21.889], [4.073, 7.889, 22.296], [-0.949, 1.728, 22.124], [-6.176, 7.934, 21.778], [0.791, 11.19, 22.443], [6.04, 5.05, 22.544], [-4.519, 5.052, 22.339], [-0.996, 5.037, 22.573], [2.488, 4.945, 22.223]]}, "structure_relaxed_in_r2scan": {"lattice_angstrom": [[8.74, 6.18, 0.0], [-8.74, 6.18, 0.0], [-1.629, -0.64, 40.704]], "species": ["Dy", "Dy", "Al", "Dy", "Dy", "Dy", "Dy", "Dy", "Dy", "Dy", "Sb", "Sb", "Al", "Sb", "Dy", "Dy", "Al", "Al", "Dy", "Dy", "Sb", "Dy", "Dy", "Al", "Sb", "Al", "Sb", "Al", "Dy", "Sb", "Dy", "Sb", "Al", "Al", "Sb", "Sb", "Al", "Sb", "Sb", "Al", "Al", "Al", "Al", "Al", "Al", "Sb", "Sb", "Sb", "Sb", "Al", "Al", "Al", "Al", "Sb", "Sb", "Sb", "Sb", "Al", "Al", "Al", "Al", "Sb", "Sb", "Sb", "Sb", "Al", "Al", "Al", "Al", "Sb", "Sb", "Sb", "Sb", "Al", "Al", "Al", "Al", "Sb", "Sb", "Sb", "Sb", "Al", "Al", "Al", "Al", "Sb", "Sb", "Sb", "Sb", "Sb", "Al", "Sb", "Sb", "Al", "Al", "Al", "Sb", "Al", "Al", "Sb", "Sb", "Al", "Sb", "Al", "Sb", "Sb", "Al", "Sb", "Al", "Al", "Dy", "Dy", "Sb", "Dy", "Dy", "Sb", "Sb", "Dy", "Dy", "Al", "Al", "Sb", "Dy", "Dy", "Al", "Dy", "Dy", "Dy", "Sb", "Sb", "Sb", "Al", "Dy", "Dy", "Dy", "Dy", "Dy", "Dy", "Dy", "Dy", "Dy", "Dy", "Dy", "Dy", "Dy", "Dy", "Dy", "Dy", "Dy", "Dy", "Dy", "Dy"], "cartesian_positions_angstrom": [[-2.913, 9.958, -16.249], [-1.086, 3.638, -16.121], [-4.47, 7.215, -16.274], [0.593, 9.895, -16.074], [2.578, 3.627, -15.981], [-4.585, 4.211, -15.71], [2.709, 7.027, -15.516], [-7.802, 6.98, -15.363], [6.057, 7.142, -15.139], [-1.358, 7.178, -15.355], [0.566, 5.041, -14.146], [4.565, 4.892, -13.702], [4.154, 8.703, -13.263], [1.201, 8.551, -13.321], [-4.531, 8.012, -13.416], [-1.251, 10.503, -13.146], [-0.841, 1.381, -12.873], [1.395, 2.619, -12.777], [-1.98, 4.34, -12.398], [-6.551, 5.233, -12.324], [-1.833, 7.566, -12.157], [2.38, 5.855, -11.918], [5.684, 6.945, -10.945], [-4.025, 6.217, -10.88], [3.406, 8.914, -10.646], [2.963, 2.056, -10.476], [-0.278, 11.536, -10.34], [-3.079, 8.618, -9.976], [0.389, 8.446, -10.145], [0.095, 5.299, -10.004], [-0.064, 2.348, -9.884], [4.159, 4.588, -9.704], [-3.113, 4.009, -9.567], [-4.147, 5.87, -7.887], [-6.452, 7.584, -7.776], [-2.207, 1.572, -7.712], [-0.007, 12.276, -7.702], [-2.141, 7.744, -7.625], [2.157, 7.817, -7.619], [0.052, 6.23, -7.548], [4.286, 6.197, -7.596], [-2.185, 9.27, -5.463], [2.185, 3.09, -5.463], [2.185, 9.27, -5.463], [-2.185, 3.09, -5.463], [-4.37, 4.635, -5.463], [0.0, 10.816, -5.463], [0.0, 4.635, -5.463], [4.37, 4.635, -5.463], [0.0, 0.0, -3.278], [4.37, 6.18, -3.278], [-4.37, 6.18, -3.278], [0.0, 6.18, -3.278], [-2.185, 7.725, -3.278], [-6.555, 7.725, -3.278], [2.185, 7.725, -3.278], [6.555, 7.725, -3.278], [2.185, 3.09, -1.092], [-2.185, 3.09, -1.092], [-2.185, 9.27, -1.092], [2.185, 9.27, -1.092], [0.0, 10.816, -1.092], [4.37, 4.635, -1.092], [-4.37, 4.635, -1.092], [0.0, 4.635, -1.092], [4.37, 6.18, 1.092], [0.0, 6.18, 1.092], [0.0, 0.0, 1.092], [-4.37, 6.18, 1.092], [-6.555, 7.725, 1.092], [6.555, 7.725, 1.092], [-2.185, 7.725, 1.092], [2.185, 7.725, 1.092], [-2.185, 3.09, 3.278], [2.185, 9.27, 3.278], [2.185, 3.09, 3.278], [-2.185, 9.27, 3.278], [4.37, 4.635, 3.278], [0.0, 4.635, 3.278], [0.0, 10.816, 3.278], [-4.37, 4.635, 3.278], [0.0, 6.18, 5.463], [-4.37, 6.18, 5.463], [4.37, 6.18, 5.463], [0.0, 0.0, 5.463], [6.555, 7.725, 5.463], [2.185, 7.725, 5.463], [-6.555, 7.725, 5.463], [-2.185, 7.725, 5.463], [-4.398, 4.58, 7.538], [-2.118, 9.335, 7.587], [4.332, 4.568, 7.598], [0.037, 10.861, 7.643], [2.138, 9.247, 7.674], [-2.171, 3.069, 7.683], [2.122, 3.009, 7.754], [-0.008, 4.648, 7.76], [-4.408, 6.373, 9.491], [4.186, 6.245, 9.63], [-2.141, 7.749, 9.694], [6.633, 7.565, 9.806], [0.06, 12.111, 10.015], [2.05, 7.901, 10.007], [0.033, 6.142, 10.05], [2.12, 1.618, 10.128], [-3.845, 4.52, 11.21], [-2.523, 9.323, 11.772], [3.987, 4.751, 11.823], [-1.731, 3.026, 11.886], [-0.267, 10.59, 12.2], [-6.319, 5.58, 12.288], [4.16, 7.944, 12.239], [0.062, 4.911, 12.583], [2.23, 2.845, 13.583], [0.649, 8.012, 13.713], [-0.011, 0.585, 13.867], [-3.575, 7.878, 13.794], [-2.792, 4.91, 14.055], [6.063, 5.01, 14.148], [2.994, 5.883, 14.175], [-2.371, 1.891, 14.153], [3.126, 9.798, 14.498], [0.729, 5.122, 16.104], [0.982, 11.06, 16.153], [3.765, 4.527, 16.274], [4.22, 7.692, 16.392], [-2.186, 8.162, 16.464], [-1.059, 1.88, 16.727], [2.124, 2.05, 16.857], [-2.311, 4.884, 17.018], [6.704, 5.094, 17.113], [0.836, 8.049, 16.996], [-4.556, 6.327, 18.74], [2.415, 6.4, 19.012], [-0.879, 6.438, 19.322], [-8.014, 6.471, 19.226], [-0.824, 9.727, 19.548], [4.286, 3.506, 19.08], [2.48, 9.618, 19.435], [-2.785, 3.464, 19.73], [0.715, 3.561, 19.504], [5.738, 6.504, 19.604], [0.779, 7.934, 22.029], [-2.748, 7.993, 21.72], [4.101, 7.899, 22.246], [-0.946, 1.763, 21.979], [-6.171, 7.92, 21.706], [0.808, 11.22, 22.323], [6.085, 5.113, 22.522], [-4.441, 5.105, 22.208], [-0.951, 5.101, 22.504], [2.545, 4.985, 22.093]]}}, {"contact_face": "(10-10)", "contact_strains_percent": [4.2, -4.3], "area_angstrom2": 81.0, "formula": "Al43Dy37Sb43", "electron_barrier_eV": 0.51, "hole_barrier_eV": 1.06, "interface_energy_J_per_m2": -1.5, "rough_electron_barriers_at_the_semiconductors_upper_and_lower_faces_from_the_field_in_its_middle_eV": [0.39, 0.63], "k_mesh": [4, 4, 1], "largest_force_eV_per_angstrom": 0.062, "relaxation_settled": true, "thickest_mixed_layer_angstrom": 5.1, "contact_atoms": 37, "contact_atoms_over_3.6_angstrom_from_the_semiconductors": 8, "structure_from_the_learned_potential": {"lattice_angstrom": [[4.37, 6.18, 0.0], [-8.74, 6.18, 0.0], [1.203, 1.947, 44.195]], "species": ["Dy", "Dy", "Dy", "Dy", "Dy", "Dy", "Dy", "Dy", "Al", "Sb", "Sb", "Sb", "Al", "Dy", "Al", "Dy", "Dy", "Dy", "Dy", "Dy", "Sb", "Al", "Al", "Al", "Sb", "Sb", "Sb", "Sb", "Al", "Sb", "Al", "Al", "Sb", "Al", "Al", "Al", "Sb", "Sb", "Al", "Al", "Al", "Sb", "Sb", "Sb", "Al", "Al", "Al", "Sb", "Sb", "Sb", "Al", "Al", "Al", "Sb", "Sb", "Sb", "Al", "Al", "Al", "Sb", "Sb", "Sb", "Al", "Al", "Al", "Sb", "Sb", "Sb", "Al", "Al", "Al", "Sb", "Sb", "Sb", "Sb", "Al", "Al", "Al", "Sb", "Sb", "Al", "Sb", "Al", "Sb", "Sb", "Al", "Al", "Sb", "Al", "Sb", "Al", "Sb", "Dy", "Sb", "Dy", "Sb", "Dy", "Dy", "Dy", "Sb", "Sb", "Dy", "Dy", "Al", "Al", "Al", "Al", "Dy", "Dy", "Dy", "Dy", "Dy", "Dy", "Dy", "Dy", "Dy", "Dy", "Dy", "Dy", "Dy", "Dy", "Dy", "Dy"], "cartesian_positions_angstrom": [[-6.858, 5.005, -19.116], [-1.967, 1.819, -19.025], [-4.111, 7.862, -18.676], [-0.194, 5.182, -18.277], [-0.79, 8.342, -18.336], [-7.383, 8.378, -17.969], [3.36, 5.228, -17.127], [-3.917, 4.668, -16.91], [-2.82, 9.624, -16.47], [-1.272, 2.943, -16.331], [-6.604, 6.132, -16.055], [-2.054, 6.903, -15.968], [1.199, 4.077, -15.384], [0.967, 7.205, -15.254], [-4.161, 10.798, -14.438], [-4.655, 7.902, -14.496], [0.202, 1.463, -14.099], [-1.177, 9.576, -13.877], [-1.869, 4.756, -13.822], [2.238, 4.758, -12.6], [-2.353, 1.99, -12.335], [-0.155, 6.621, -12.241], [-3.072, 11.426, -12.204], [-4.663, 5.716, -12.09], [-2.584, 7.656, -11.937], [-6.462, 7.809, -11.918], [0.02, 4.78, -10.014], [-4.379, 10.839, -9.874], [-2.17, 3.156, -9.878], [-4.439, 4.542, -9.718], [-2.267, 9.156, -9.735], [2.166, 3.119, -9.721], [-2.15, 1.573, -7.71], [0.042, 6.175, -7.67], [-4.371, 12.365, -7.654], [-4.376, 6.158, -7.615], [-6.553, 7.71, -7.618], [-2.184, 7.645, -7.58], [-2.185, 9.27, -5.463], [-6.555, 9.27, -5.463], [-2.185, 3.09, -5.463], [-4.37, 4.635, -5.463], [-4.37, 10.816, -5.463], [0.0, 4.635, -5.463], [-4.37, 6.18, -3.278], [-4.37, 12.361, -3.278], [0.0, 6.18, -3.278], [-2.185, 7.725, -3.278], [-6.555, 7.725, -3.278], [2.185, 7.725, -3.278], [-2.185, 9.27, -1.092], [-6.555, 9.27, -1.092], [-2.185, 3.09, -1.092], [-4.37, 4.635, -1.092], [-4.37, 10.816, -1.092], [0.0, 4.635, -1.092], [-4.37, 6.18, 1.092], [-8.74, 6.18, 1.092], [0.0, 6.18, 1.092], [-2.185, 7.725, 1.092], [-6.555, 7.725, 1.092], [2.185, 7.725, 1.092], [-2.185, 9.27, 3.278], [-6.555, 9.27, 3.278], [-2.185, 3.09, 3.278], [-4.37, 4.635, 3.278], [-4.37, 10.816, 3.278], [0.0, 4.635, 3.278], [-4.37, 6.18, 5.463], [-8.74, 6.18, 5.463], [0.0, 6.18, 5.463], [-2.185, 7.725, 5.463], [-6.555, 7.725, 5.463], [2.185, 7.725, 5.463], [-4.382, 10.728, 7.575], [-2.128, 9.275, 7.589], [2.124, 3.068, 7.651], [-2.192, 3.105, 7.64], [-4.364, 4.678, 7.7], [-0.003, 4.642, 7.695], [-4.342, 12.291, 9.664], [-2.114, 7.66, 9.699], [-4.4, 6.273, 9.856], [2.135, 7.718, 9.871], [-6.599, 7.804, 9.928], [0.02, 6.06, 9.966], [-2.006, 9.337, 11.692], [-4.293, 10.732, 11.923], [-2.378, 3.315, 11.965], [-4.48, 5.022, 12.217], [2.334, 3.018, 12.413], [0.009, 4.653, 12.297], [-0.068, 1.356, 12.335], [-1.881, 7.892, 13.863], [-4.81, 7.403, 14.593], [-2.157, 2.025, 14.413], [-2.564, 10.708, 14.616], [-2.16, 5.07, 14.676], [0.887, 3.079, 15.413], [-4.897, 9.683, 16.517], [-7.119, 6.703, 16.771], [-0.339, 8.281, 16.398], [2.925, 6.311, 16.635], [-4.629, 5.042, 16.721], [-2.417, 6.217, 17.638], [-0.006, 5.396, 16.974], [-1.898, 3.316, 17.347], [-2.641, 10.359, 18.572], [-4.936, 7.496, 18.778], [-1.781, 7.444, 20.274], [2.858, 4.507, 19.857], [-3.829, 4.38, 19.81], [0.336, 1.152, 19.732], [1.313, 7.41, 19.276], [-0.434, 4.358, 19.746], [0.632, 5.945, 22.487], [-3.988, 9.075, 22.099], [-1.882, 2.768, 22.232], [-6.08, 5.865, 21.8], [-2.766, 6.075, 23.306], [1.526, 2.826, 22.809], [-0.692, 9.065, 23.064], [3.969, 6.076, 23.514]]}, "structure_relaxed_in_r2scan": {"lattice_angstrom": [[4.37, 6.18, 0.0], [-8.74, 6.18, 0.0], [1.3, 2.253, 43.823]], "species": ["Dy", "Dy", "Dy", "Dy", "Dy", "Dy", "Dy", "Dy", "Al", "Sb", "Sb", "Sb", "Al", "Dy", "Al", "Dy", "Dy", "Dy", "Dy", "Dy", "Sb", "Al", "Al", "Al", "Sb", "Sb", "Sb", "Sb", "Al", "Sb", "Al", "Al", "Sb", "Al", "Al", "Al", "Sb", "Sb", "Al", "Al", "Al", "Sb", "Sb", "Sb", "Al", "Al", "Al", "Sb", "Sb", "Sb", "Al", "Al", "Al", "Sb", "Sb", "Sb", "Al", "Al", "Al", "Sb", "Sb", "Sb", "Al", "Al", "Al", "Sb", "Sb", "Sb", "Al", "Al", "Al", "Sb", "Sb", "Sb", "Sb", "Al", "Al", "Al", "Sb", "Sb", "Al", "Sb", "Al", "Sb", "Sb", "Al", "Al", "Sb", "Al", "Sb", "Al", "Sb", "Dy", "Sb", "Dy", "Sb", "Dy", "Dy", "Dy", "Sb", "Sb", "Dy", "Dy", "Al", "Al", "Al", "Al", "Dy", "Dy", "Dy", "Dy", "Dy", "Dy", "Dy", "Dy", "Dy", "Dy", "Dy", "Dy", "Dy", "Dy", "Dy", "Dy"], "cartesian_positions_angstrom": [[-6.84, 5.012, -19.083], [-2.006, 1.84, -18.912], [-4.179, 7.945, -18.598], [-0.177, 5.206, -18.133], [-0.814, 8.353, -18.314], [-7.458, 8.369, -18.024], [3.331, 5.176, -17.347], [-3.864, 4.76, -16.97], [-2.897, 9.644, -16.439], [-1.278, 2.985, -16.262], [-6.594, 6.152, -16.055], [-1.995, 6.968, -15.885], [1.317, 4.006, -15.382], [1.05, 7.144, -15.256], [-4.351, 10.835, -14.514], [-4.635, 7.919, -14.486], [0.197, 1.453, -14.128], [-1.218, 9.615, -13.893], [-1.903, 4.766, -13.779], [2.223, 4.764, -12.571], [-2.343, 1.979, -12.33], [-0.141, 6.571, -12.144], [-3.145, 11.423, -12.26], [-4.708, 5.728, -12.131], [-2.543, 7.652, -11.929], [-6.479, 7.812, -11.937], [0.031, 4.761, -9.955], [-4.363, 10.845, -9.876], [-2.168, 3.154, -9.901], [-4.427, 4.55, -9.745], [-2.256, 9.176, -9.76], [2.186, 3.11, -9.739], [-2.153, 1.582, -7.697], [0.046, 6.187, -7.663], [-4.373, 12.369, -7.666], [-4.367, 6.158, -7.637], [-6.551, 7.714, -7.613], [-2.178, 7.665, -7.584], [-2.185, 9.27, -5.463], [-6.555, 9.27, -5.463], [-2.185, 3.09, -5.463], [-4.37, 4.635, -5.463], [-4.37, 10.816, -5.463], [0.0, 4.635, -5.463], [-4.37, 6.18, -3.278], [-4.37, 12.361, -3.278], [0.0, 6.18, -3.278], [-2.185, 7.725, -3.278], [-6.555, 7.725, -3.278], [2.185, 7.725, -3.278], [-2.185, 9.27, -1.092], [-6.555, 9.27, -1.092], [-2.185, 3.09, -1.092], [-4.37, 4.635, -1.092], [-4.37, 10.816, -1.092], [0.0, 4.635, -1.092], [-4.37, 6.18, 1.092], [-8.74, 6.18, 1.092], [0.0, 6.18, 1.092], [-2.185, 7.725, 1.092], [-6.555, 7.725, 1.092], [2.185, 7.725, 1.092], [-2.185, 9.27, 3.278], [-6.555, 9.27, 3.278], [-2.185, 3.09, 3.278], [-4.37, 4.635, 3.278], [-4.37, 10.816, 3.278], [0.0, 4.635, 3.278], [-4.37, 6.18, 5.463], [-8.74, 6.18, 5.463], [0.0, 6.18, 5.463], [-2.185, 7.725, 5.463], [-6.555, 7.725, 5.463], [2.185, 7.725, 5.463], [-4.378, 10.747, 7.59], [-2.134, 9.268, 7.617], [2.134, 3.066, 7.669], [-2.177, 3.085, 7.665], [-4.354, 4.668, 7.69], [-0.001, 4.647, 7.688], [-4.348, 12.284, 9.725], [-2.119, 7.67, 9.735], [-4.394, 6.24, 9.889], [2.159, 7.708, 9.881], [-6.591, 7.789, 9.922], [0.021, 6.06, 9.979], [-1.997, 9.276, 11.802], [-4.276, 10.733, 11.966], [-2.371, 3.284, 11.973], [-4.478, 5.004, 12.251], [2.321, 3.06, 12.332], [-0.013, 4.641, 12.29], [-0.019, 1.35, 12.465], [-1.886, 7.84, 13.978], [-4.858, 7.383, 14.512], [-2.251, 1.952, 14.325], [-2.543, 10.686, 14.646], [-2.144, 4.994, 14.775], [0.896, 3.134, 15.407], [-4.878, 9.678, 16.453], [-7.117, 6.739, 16.741], [-0.258, 8.244, 16.496], [2.949, 6.325, 16.546], [-4.64, 5.056, 16.678], [-2.384, 6.123, 17.61], [0.111, 5.321, 17.272], [-1.753, 3.283, 17.463], [-2.717, 10.423, 18.561], [-4.842, 7.493, 18.703], [-1.752, 7.582, 20.142], [2.719, 4.474, 19.659], [-3.911, 4.316, 19.691], [0.349, 1.277, 19.588], [1.383, 7.38, 19.376], [-0.705, 4.454, 20.152], [0.77, 6.021, 22.507], [-4.045, 9.146, 21.892], [-2.132, 2.75, 22.39], [-6.024, 5.829, 21.702], [-2.782, 6.139, 23.001], [1.489, 2.855, 22.534], [-0.869, 8.958, 22.974], [4.04, 6.145, 23.065]]}}], "notes_on_the_results": {"notes": ["in all of its cells the two crystals have mixed, so the interface isn't abrupt: the barrier there is that of the mixed layer found, and not of the contact's own crystal and face, and the interface energy includes the heat of that reaction, as far as this thin cell and short search let it go", "the search could add or remove atoms at the chemical potentials given, as if from a reservoir, and the interface energy includes what that gained; had the two crystals been their only source, with pure elements left over, the same cells would give −1.54 J/m², or less if those elements reacted in turn"]}, "run_times": ["structure search with the learned potential PET-MAD, 3 runs (123 to 162 atoms): 678 to 855 s each on 16 vCPUs (AMD EPYC).", "r²SCAN relaxation in our DFT code, 3 runs (123 to 162 atoms): 191 to 532 s each on 16 vCPUs (AMD EPYC).", "r²SCAN single point in our DFT code (162 atoms): 242 s on 60 vCPUs (AMD EPYC).", "r²SCAN single point in our DFT code (152 atoms): 255 s on 60 vCPUs (Intel Xeon).", "r²SCAN single point in our DFT code (123 atoms): 236 s on 16 vCPUs (AMD EPYC)."]}